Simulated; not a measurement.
{"formula": "Ag4IBr2Cl", "space_group": "I-42m", "property": "lattice thermal conductivity", "of": {"temperature_K": 300}, "method": {"name": "harmonic phonons by finite displacements in r²SCAN+rVV10", "program": "Our DFT code for the forces and phonopy 4.13 for the interpolation, with our own scripts for the force constants and sums", "known_error": "In our tests of r²SCAN, 11 of 136 crystals with a measured structure had an imaginary mode, and in 7 crystals whose lowest mode was at 20i to 73i cm⁻¹, VASP's lay within 9 cm⁻¹ of it."}, "notes": ["Wavevectors q are in the reciprocal axes of the conventional cell.", "The values leave out spin–orbit coupling.", "The remaining notes are on the crystal's structure and ground state.", "r²SCAN+rVV10 puts Cu's and Ag's filled d levels too high, so such a compound's gap is typically 1 to 2 eV too narrow, and can close."], "structure": {"cell": {"a": 6.099, "c": 12.828}, "sites": [["Ag", "8i", 0.2341, 0.2341, 0.3749], ["I", "2a", 0, 0, 0], ["Br", "4d", 0, 0.5, 0.25], ["Cl", "2b", 0, 0, 0.5]], "relaxed_in": "r²SCAN+rVV10", "starting_structure": "a calculated one from the Alexandria database"}, "values": {"conductivity_W_per_m_K": null}, "ground_state": {"method": "r²SCAN+rVV10", "program": "our DFT code", "energy_above_hull_meV_per_atom": 67, "magnetic_order": "none"}, "notes_on_the_results": {"notes": ["No conductivity was calculated, since the Boltzmann equation needs every phonon to be real.", "There are imaginary modes at 3 of the 4 wavevectors that were calculated. The lowest calculated mode is 13i cm⁻¹ at the zone-boundary point q = (0, 0, 1). It has 71% of its kinetic energy on Ag and 24% on I. So the crystal would probably distort at 0 K, unless zero-point motion prevents it. Heat can make such a structure stable, which harmonic phonons can't show."]}, "run_times": {"this_property": ["Our DFT code, r²SCAN+rVV10 single point (8 atoms, 128 k-points): 39 s on 4 vCPUs (Intel Xeon).", "Our DFT code, r²SCAN+rVV10 single point, 34 runs: from 6 s (8 atoms, 128 k-points) to 40 s (16 atoms, 64 k-points) on 16 vCPUs, summing to 10 min.", "Our DFT code, r²SCAN DFPT permittivity and Born charges with their ground state (8 atoms, 75 k-points, further k-points of its own for the field's response): 50 s on 16 vCPUs (Intel Xeon).", "phonopy, phonon spectrum and thermal properties from given force constants (8 atoms): 2 s on 4 vCPUs (AMD EPYC).", "phonopy, phonon density of states from given force constants (8 atoms): 2 s on 4 vCPUs (AMD EPYC).", "Together these used 3.0 vCPU-hours."]}}